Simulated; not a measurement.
{"formula": "ScInSe2", "space_group": "R-3m", "property": "Seebeck coefficient against doping and temperature", "of": {"carriers": "holes"}, "method": {"name": "Boltzmann equation at a constant relaxation time, on HSE06's bands with spin–orbit coupling", "program": "The DFT code and BoltzTraP2 26.3.1", "known_error": "In our tests on 16 doped crystals with gaps under 1 eV in r²SCAN, it missed 66 measured coefficients by 20 μV/K in the median, and nine in ten by under 70. Our tests had bands that were fitted to HSE06's levels at fewer k-points."}, "notes": ["The undoped values hang on the gap, and the coefficient above all on the assumption that electrons and holes have the same relaxation time. At 300 K they hold only for a perfect crystal, since a real one's defects can outnumber so few carriers.", "Each mass is that of one parabolic band with as many holes and the same conductivity or Seebeck coefficient. Those are of the holes alone, and count the undoped crystal's own among them.", "The values without an axis are for grains of all orientations side by side.", "While one sign of carrier conducts, the coefficient depends on how the relaxation time changes with energy, and not on its length. The second set of values has scattering in proportion to the density of states, which in doped crystals missed measurements by more, nearly always falling short, and sometimes had the wrong sign.", "The highest power factor is sought among the dopings of 10¹⁷ to 10²¹ per cm³ that give the coefficient the carriers' own sign, and leave the Fermi level within 0.5 eV of the gap.", "Doping only moves the Fermi level in the static crystal's bands, which is crude at 10²¹ per cm³. Phonon drag and polarons are left out, and whether the crystal can be so doped or so heated isn't calculated."], "caution": "Some of these results are doubtful; see the notes after them.", "values": {"net_doping_per_cm3": [1e+18, 1e+19, 1e+20, 1e+21], "seebeck_coefficient_microvolt_per_K": {"300 K": [312, 135, 36, null], "600 K": [335, 212, 71, null], "900 K": [169, 225, 103, null]}, "seebeck_coefficient_with_scattering_by_density_of_states_microvolt_per_K": {"300 K": [266, 97, 16, null], "600 K": [332, 164, 36, null], "900 K": [263, 198, 57, null]}, "seebeck_coefficient_by_axis_microvolt_per_K": {"a": {"300 K": [314, 137, 39, null], "600 K": [295, 215, 75, null], "900 K": [54, 202, 109, null]}, "c": {"300 K": [311, 134, 35, null], "600 K": [357, 210, 69, null], "900 K": [250, 238, 100, null]}}, "conductivity_over_relaxation_time_1e18_per_ohm_m_s": {"300 K": [0.14, 1.4, 11, null], "600 K": [0.17, 1.3, 11, null], "900 K": [0.7, 1.4, 11, null]}, "conductivity_over_relaxation_time_by_axis_1e18_per_ohm_m_s": {"a": {"300 K": [0.071, 0.69, 6.1, null], "600 K": [0.09, 0.67, 6.1, null], "900 K": [0.43, 0.78, 5.9, null]}, "c": {"300 K": [0.28, 2.7, 21, null], "600 K": [0.32, 2.5, 21, null], "900 K": [1.2, 2.7, 20, null]}}, "undoped_seebeck_coefficient_microvolt_per_K": {"300 K": 464, "600 K": 224, "900 K": 146}, "undoped_seebeck_coefficient_with_scattering_by_density_of_states_microvolt_per_K": {"300 K": 763, "600 K": 393, "900 K": 270}, "undoped_seebeck_coefficient_by_axis_microvolt_per_K": {"a": {"300 K": 270, "600 K": 78, "900 K": 15}, "c": {"300 K": 585, "600 K": 323, "900 K": 242}}, "undoped_conductivity_over_relaxation_time_1e18_per_ohm_m_s": {"300 K": 0.00041, "600 K": 0.086, "900 K": 0.65}, "undoped_conductivity_over_relaxation_time_by_axis_1e18_per_ohm_m_s": {"a": {"300 K": 0.00024, "600 K": 0.052, "900 K": 0.41}, "c": {"300 K": 0.00075, "600 K": 0.15, "900 K": 1.1}}, "undoped_carriers_of_each_sign_per_cm3": {"300 K": 2400000000000000.0, "600 K": 5.3e+17, "900 K": 4.2e+18}, "fermi_level_below_the_valence_band_top_eV": {"300 K": [-0.03, 0.06, 0.29, null], "600 K": [-0.1, 0.02, 0.28, null], "900 K": [-0.09, -0.02, 0.26, null]}, "conductivity_mass_in_electron_masses": {"300 K": [0.2, 0.21, 0.25, null], "600 K": [0.22, 0.22, 0.26, null], "900 K": [0.23, 0.23, 0.27, null]}, "seebeck_mass_in_electron_masses": {"300 K": [0.24, 0.24, 0.26, null], "600 K": [0.25, 0.25, 0.26, null], "900 K": [0.25, 0.25, 0.27, null]}, "highest_power_factor_over_relaxation_time_1e10_W_per_m_K2_s": {"300 K": 2.5, "600 K": 6.6, "900 K": 12}, "doping_at_that_power_factor_per_cm3": {"300 K": 1e+19, "600 K": 3e+19, "900 K": 6e+19}, "seebeck_coefficient_at_that_power_factor_microvolt_per_K": {"300 K": 137, "600 K": 136, "900 K": 133}, "gap_of_these_bands_eV": 0.45}, "structure": {"cell": {"a": 3.896, "c": 22.827}, "sites": [["Sc", "3a", 0, 0, 0], ["In", "3b", 0, 0, 0.5], ["Se", "6c", 0, 0, 0.2665]], "relaxed_in": "r²SCAN+rVV10", "starting_structure": "a calculated one, made by putting other elements into a structure from the Materials Project or the Crystallography Open Database and relaxing it with the learned potential PET-OMat"}, "ground_state": {"method": "r²SCAN+rVV10", "program": "dft", "energy_above_hull_meV_per_atom": 36, "magnetic_order": "none"}, "notes_on_the_results": {"notes": ["HSE06's levels were calculated at every k-point. A rough fit to them, from r²SCAN's bands, served only to choose the first of those k-points.", "The bands have a gap of 0.45 eV, against a gap of 0.24 eV in r²SCAN with spin–orbit coupling.", "Within 0.3 eV of their top, the valence bands have maxima at the zone-boundary point k = (0, 0, 1.5) (one valley). Here k is in the reciprocal axes of the conventional cell. Valleys with a barrier of under 15 meV between them count as one. Where two bands cross, the interpolation can make the crossing look like a valley.", "The sums count the calculated bands' states within 1.2 eV of the band edges, with BoltzTraP2's limit on the Fermi function's argument (fd._FD_XMAX) set to 60. For the second set, our script finds the mean squared velocity at each energy in bins of 0.005 meV, on up to eight randomly shifted k-meshes.", "BoltzTraP2 interpolated the bands from 238 k-points that symmetry leaves distinct, and misses further points near the edges by about 1 meV. As a check, the sums were repeated with those further points in the interpolation, with other random shifts. That changes the given tables of Seebeck coefficients and conductivities by 1% or less, with a coefficient's size taken as at least 86 μV/K and at most 500.", "The undoped crystal's own electrons and holes change the coefficient by 10 μV/K or more up to 10¹⁸ per cm³ at 600 K and up to 10¹⁹ at 900 K, and the second set's often at heavier doping and lower temperature too. Those values hang on the gap, and on giving electrons and holes the same relaxation time.", "A null Seebeck coefficient at one doping is where the Fermi level would lie over 0.5 eV beyond the gap, which wasn't calculated.", "The remaining notes are on the crystal's structure and ground state.", "In r²SCAN+rVV10, a gap as narrow as this crystal's is often half the real one, or less."]}, "run_times": {"this_property": ["r²SCAN single point, 2 runs (4 atoms): 4 s (400 k-points) and 6 s (100 k-points) on 4 vCPUs.", "r²SCAN single point with band energies, 2 runs (4 atoms, 256 k-points): 5 s (bands at 53 k-points) and 6 s (bands at 150 k-points) on 4 vCPUs (AMD EPYC 9R45).", "r²SCAN+SOC single point with band energies, 7 runs (4 atoms, 242 k-points): from 8 s (bands at 8 k-points) to 23 s (bands at 50 k-points) on 4 vCPUs (Intel Xeon), summing to 99 s.", "r²SCAN+SOC single point with band energies (4 atoms, 242 k-points, bands at 152 k-points): 13 s on 16 vCPUs (AMD EPYC).", "Gaussian-process model of a hybrid's correction to the bands, 5 runs: 1 to 2 s each on 4 vCPUs (AMD EPYC), summing to 7 s.", "HSE06+SOC single point with band energies, 4 runs (4 atoms, 81 k-points, light settings): from 31 s to 69 s (both of those: bands at 18 k-points) on 16 vCPUs (AMD EPYC), summing to 3.7 min.", "HSE06+SOC single point with band energies, 4 runs (4 atoms, 81 k-points, light settings): from 2.1 min (bands at 120 k-points) to 14 min (bands at 29 k-points) on 16 vCPUs (Intel Xeon), summing to 20 min.", "BoltzTraP2, band interpolation and Boltzmann transport, 2 runs (4 atoms, 3 bands): 20 s (238 irreducible k-points) and 20 s (278 irreducible k-points) on 4 vCPUs (AMD EPYC).", "BoltzTraP2, band interpolation and search for valleys (4 atoms, 3 bands, 238 irreducible k-points): 12 s on 4 vCPUs (AMD EPYC).", "Together these used 6.6 vCPU-hours."]}}